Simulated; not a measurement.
{"formula": "HgP2", "space_group": "R3m", "property": "Seebeck coefficient against doping and temperature", "of": {"carriers": "holes"}, "method": {"name": "Boltzmann equation at a constant relaxation time, on HSE06's bands with spin–orbit coupling, as our own script fitted them to its levels and r²SCAN's", "program": "The DFT code and BoltzTraP2 26.3.1", "known_error": "In our tests on 16 doped crystals with gaps under 1 eV in r²SCAN, it missed 66 measured coefficients by 20 μV/K in the median, and nine in ten by under 70."}, "notes": ["BoltzTraP2 interpolated the bands from 587 k-points that symmetry leaves distinct, and misses further points near the edges by about 1 meV.", "Each mass is that of one parabolic band with as many holes and the same conductivity or Seebeck coefficient. Those are of the holes alone, and count the undoped crystal's own among them.", "The values without an axis are for grains of all orientations side by side.", "While one sign of carrier conducts, the coefficient depends on how the relaxation time changes with energy, and not on its length. The second set of values has scattering in proportion to the density of states, which in doped crystals missed measurements by more, nearly always falling short, and sometimes had the wrong sign.", "Doping only moves the Fermi level in the static crystal's bands, which is crude at 10²¹ per cm³. Phonon drag and polarons are left out, and whether the crystal can be so doped or so heated isn't calculated.", "The remaining notes are on the crystal's structure and ground state.", "Without spin–orbit coupling, a narrow gap in r²SCAN+rVV10 of a compound of Sb, Te, Hg or Tl can be too wide as well as too narrow."], "caution": "Some of these results are doubtful; see the notes after them.", "structure": {"cell": {"a": 3.263, "c": 22.164}, "sites": [["Hg", "3a", 0, 0, 0], ["P", "3a", 0, 0, 0.1975], ["P", "3a", 0, 0, 0.4753]], "relaxed_in": "r²SCAN+rVV10", "starting_structure": "a calculated one from the Alexandria database"}, "values": {"net_doping_per_cm3": [1e+18, 1e+19, 1e+20, 1e+21], "seebeck_coefficient_microvolt_per_K": {"300 K": [699, 501, 302, 104], "600 K": [487, 554, 359, 158], "900 K": [-167, 269, 384, 186]}, "seebeck_coefficient_with_scattering_by_density_of_states_microvolt_per_K": {"300 K": [712, 513, 316, 115], "600 K": [-308, 522, 369, 164], "900 K": [-337, -189, 360, 188]}, "seebeck_coefficient_by_axis_microvolt_per_K": {"a": {"300 K": [699, 501, 302, 104], "600 K": [508, 554, 358, 157], "900 K": [-143, 289, 382, 183]}, "c": {"300 K": [699, 501, 303, 110], "600 K": [118, 562, 376, 182], "900 K": [-378, -19, 421, 244]}}, "conductivity_over_relaxation_time_1e18_per_ohm_m_s": {"300 K": [0.044, 0.44, 4.4, 52], "600 K": [0.066, 0.52, 5.2, 59], "900 K": [0.85, 0.89, 5.9, 64]}, "conductivity_over_relaxation_time_by_axis_1e18_per_ohm_m_s": {"a": {"300 K": [0.063, 0.63, 6.4, 75], "600 K": [0.093, 0.75, 7.5, 85], "900 K": [1.1, 1.2, 8.5, 91]}, "c": {"300 K": [0.0046, 0.046, 0.46, 5.5], "600 K": [0.01, 0.058, 0.58, 6.8], "900 K": [0.27, 0.18, 0.76, 8.9]}}, "undoped_seebeck_coefficient_microvolt_per_K": {"600 K": -356, "900 K": -216}, "undoped_seebeck_coefficient_with_scattering_by_density_of_states_microvolt_per_K": {"600 K": -515, "900 K": -338}, "undoped_seebeck_coefficient_by_axis_microvolt_per_K": {"a": {"600 K": -331, "900 K": -194}, "c": {"600 K": -567, "900 K": -397}}, "undoped_conductivity_over_relaxation_time_1e18_per_ohm_m_s": {"600 K": 0.061, "900 K": 0.9}, "undoped_conductivity_over_relaxation_time_by_axis_1e18_per_ohm_m_s": {"a": {"600 K": 0.082, "900 K": 1.2}, "c": {"600 K": 0.02, "900 K": 0.3}}, "undoped_carriers_of_each_sign_per_cm3": {"600 K": 2.4e+17, "900 K": 3.8e+18}, "fermi_level_below_the_valence_band_top_eV": {"300 K": [-0.15, -0.09, -0.03, 0.07], "600 K": [-0.33, -0.22, -0.1, 0.06], "900 K": [-0.42, -0.35, -0.17, 0.04]}, "conductivity_mass_in_electron_masses": {"300 K": [0.65, 0.65, 0.64, 0.55], "600 K": [0.55, 0.55, 0.54, 0.48], "900 K": [0.49, 0.49, 0.48, 0.44]}, "seebeck_mass_in_electron_masses": {"300 K": [4.9, 4.9, 4.8, 3.8], "600 K": [3.8, 3.8, 3.8, 3.3], "900 K": [3.2, 3.2, 3.2, 2.8]}, "highest_power_factor_over_relaxation_time_1e10_W_per_m_K2_s": {"300 K": 62, "600 K": 150, "900 K": 220}, "doping_at_that_power_factor_per_cm3": {"300 K": 5e+20, "600 K": 1e+21, "900 K": 1e+21}, "seebeck_coefficient_at_that_power_factor_microvolt_per_K": {"300 K": 156, "600 K": 158, "900 K": 186}, "gap_of_these_bands_eV": 0.66}, "ground_state": {"method": "r²SCAN+rVV10", "program": "dft", "energy_above_hull_meV_per_atom": 41, "magnetic_order": "none"}, "notes_on_the_results": {"notes": ["The bands are r²SCAN's, corrected by a fit to HSE06's own levels at 62 k-points. Near the edges the fit misses a point that is left out of it by about 4 meV, on average.", "The bands have a gap of 0.66 eV, against a gap of 0.67 eV in r²SCAN with spin–orbit coupling.", "Within 0.3 eV of their top, the valence bands have maxima at a point near k = (0.36, 0.27, 0.86) (2 valleys). Here k is in the reciprocal axes of the conventional cell. Valleys with a barrier of under 15 meV between them count as one.", "The undoped crystal's own electrons and holes change the coefficient by 10 μV/K or more up to 10¹⁸ per cm³ at 600 K and up to 10¹⁹ at 900 K, and the second set's often at heavier doping and lower temperature too. Those values, of which some even have their sign reversed, hang on the gap, and on giving electrons and holes the same relaxation time.", "The undoped values hang on the gap, and the coefficient above all on the assumption that electrons and holes have the same relaxation time. At 300 K the gap is too wide for the sums to give them.", "The highest power factor is sought among the dopings of 10¹⁷ to 10²¹ per cm³ that give the coefficient the carriers' own sign, and leave the Fermi level within 0.5 eV of the gap. At 600 and 900 K it is still rising at one of those limits.", "The remaining notes are on the crystal's structure and ground state.", "Another structure of this formula, one built by analogy with a form of CdP₂, in space group Pna2_1, lies 37 meV per atom below the crystal."]}, "run_times": {"this_property": ["r²SCAN single point, 2 runs (3 atoms): 5 s (144 k-points) and 8 s (722 k-points) on 4 vCPUs (AMD EPYC).", "r²SCAN single point with band energies, 2 runs (3 atoms, 432 k-points): 6 s (bands at 63 k-points) and 11 s (bands at 210 k-points) on 4 vCPUs (AMD EPYC).", "r²SCAN+SOC single point with band energies, 4 runs (3 atoms, 338 k-points): from 7 s (bands at 14 k-points) to 14 s (bands at 80 k-points) on 4 vCPUs (AMD EPYC), summing to 39 s.", "r²SCAN+SOC single point with band energies, 2 runs (3 atoms, 338 k-points): 10 s (bands at 262 k-points) and 12 s (bands at 298 k-points) on 16 vCPUs (AMD EPYC).", "Gaussian-process model of a hybrid's correction to the bands, 3 runs: 1 to 2 s each on 4 vCPUs (AMD EPYC), summing to 5 s.", "HSE06+SOC single point with band energies, 2 runs (3 atoms, 100 k-points, light settings): 32 s (bands at 20 k-points) and 42 s (bands at 28 k-points) on 16 vCPUs (AMD EPYC).", "BoltzTraP2, band interpolation and Boltzmann transport (3 atoms, 6 bands, 587 irreducible k-points): 46 s on 4 vCPUs (AMD EPYC).", "BoltzTraP2, band interpolation and search for valleys (3 atoms, 6 bands, 587 irreducible k-points): 39 s on 4 vCPUs (AMD EPYC).", "Together these used 36 vCPU-minutes."]}}